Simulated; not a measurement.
{"formula": "NaBH4", "space_group": "P4_2/nmc", "property": "the elastic constants, and the bulk, shear and Young's moduli, in a hybrid", "method": {"name": "small strains in a hybrid, starting from the crystal as relaxed in r²SCANh", "program": "dft", "run_in": "r²SCANh", "as_run": ["The DFT code strained the relaxed crystal in r²SCANh. Its stresses are corrected for a coarse k-mesh by runs of r²SCAN."], "by_quantity": ["elastic constant C₁₁, elastic constant C₁₂, elastic constant C₁₃, elastic constant C₃₃, elastic constant C₄₄, elastic constant C₆₆: r²SCANh; in the model cell's axes, which needn't be the real crystal's"], "in_general": "The crystal is strained slightly along each independent direction, in the hybrid that relaxed it and its own magnetic order. Each cell's atoms are relaxed on a coarse k-mesh, and r²SCAN's change of stress on a fine one corrects for that, except in a magnetic or correlated insulator, or where a strain nearly closes r²SCAN's gap. The moduli are Hill's means at 0 K. The DFT code relaxes the crystal and each strained cell's atoms, and gives the stresses. Our own scripts combine them and fit the constants.", "caveats": ["At room temperature it is cubic, with its BH₄ ions oriented at random. This is the ordered tetragonal form that it takes when cold."]}, "notes": ["The DFT code strained the relaxed crystal in r²SCANh. Its stresses are corrected for a coarse k-mesh by runs of r²SCAN."], "values": {"bulk_modulus_in_GPa": 22, "shear_modulus_in_GPa": 12, "Young's_modulus_in_GPa": 31}, "structure": {"origin_choice": 2, "cell": {"a": 4.294, "c": 5.796}, "sites": [["Na", "2a", 0.75, 0.25, 0.75], ["B", "2b", 0.75, 0.25, 0.25], ["H", "8g", 0.25, 0.5178, 0.6295]], "relaxed_in": "r²SCANh", "starting_structure": "a calculated one from the Materials Project"}, "notes_on_the_results": {"notes": ["Elastic constants in GPa (atoms relaxed under strains of about 1%, x along a and y in the plane of a and b): C₁₁ = 44.1, C₁₂ = 7.5, C₁₃ = 12.1, C₃₃ = 49.2, C₄₄ = 9.9, C₆₆ = 8.7.", "A polycrystal, by Hill's mean: bulk modulus 22.2 GPa, shear modulus 12.1 GPa, Young's modulus 30.8 GPa, Poisson's ratio 0.27.", "Held at r²SCANh's lattice and not its own, and with its atoms relaxed, r²SCAN gives a bulk modulus of 22.3 GPa and a shear modulus of 12.3 GPa."]}, "run_times": {"this_calculation": ["r²SCAN relaxation in a fixed cell for the elastic constants (12 atoms, 245 k-points, 3 steps): 6 s on 4 vCPUs (AMD EPYC).", "r²SCAN relaxation in a fixed cell for the elastic constants, 4 runs (12 atoms, 245 k-points): from 5 s to 10 s (both of those: 3 steps) on 16 vCPUs, summing to 29 s.", "r²SCANh relaxation in a fixed cell for the elastic constants, 4 runs (12 atoms, 32 k-points): from 6 s (1 step) to 10 s (2 steps) on 16 vCPUs (Intel Xeon), summing to 33 s.", "r²SCAN single point for the elastic constants, 8 runs (12 atoms): from 5 s (32 k-points) to 9 s (245 k-points) on 4 vCPUs (AMD EPYC), summing to 52 s.", "Together these used 20 vCPU-minutes."]}}